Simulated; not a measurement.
{"formula": "Ta5Ge3C", "space_group": "P6_3/mcm", "property": "plasma frequency and Fermi velocity", "method": {"name": "r²SCAN", "program": "The DFT code and BoltzTraP2 26.3.1", "known_error": "In our tests on 28 metals, its plasma frequencies missed the measured ones by 13% in the median and were mostly too high, most of all in the magnets Fe and FeSn, at 1.7 and 2.6 times the measured."}, "notes": ["BoltzTraP2 interpolated the bands from 2736 irreducible k-points. The sums over the Fermi surface are at 300 K, without spin–orbit coupling. The plasma frequency is Drude's, unscreened. All electrons are taken to have one mean free path λ, which isn't calculated. Correlations that make electrons heavier are left out."], "structure": {"cell": {"a": 7.554, "c": 5.498}, "sites": [["Ta", "4d", "1/3", "2/3", 0], ["Ta", "6g", 0.2302, 0, 0.25], ["Ge", "6g", 0.5944, 0, 0.25], ["C", "2b", 0, 0, 0]], "relaxed_in": "r²SCAN", "starting_structure": "a calculated one from the Open Quantum Materials Database"}, "values": {"plasma_frequency_eV": 2.71, "rms_fermi_velocity_1e5_m_per_s": 3.86, "resistivity_times_mean_free_path_1e-16_ohm_m2": 27.5, "lowest_plasma_frequency_eV": 2.31, "highest_plasma_frequency_eV": 3.38, "resistivity_times_mean_free_path_along_best_axis_1e-16_ohm_m2": 18.5, "resistivity_times_mean_free_path_along_worst_axis_1e-16_ohm_m2": 36.4}, "ground_state": {"method": "r²SCAN", "program": "dft", "energy_above_hull_meV_per_atom": 4, "magnetic_order": "none"}, "notes_on_the_results": {"notes": ["The plasma frequency is 2.31 eV in the ab plane and 3.38 along c, with a root mean square of 2.71. On their own k-mesh, these sums have 0.28 states per eV and atom at the Fermi level.", "The resistivity times λ is 36.4 × 10⁻¹⁶ Ω m² in the ab plane and 18.5 along c, with a harmonic mean of 27.5."]}, "run_times": {"this_property": ["r²SCAN single point with band energies, 13 runs (18 atoms, 189 k-points): from 11 s (bands at 35 k-points) to 60 s (bands at 1,037 k-points) on 16 vCPUs (AMD EPYC), summing to 8.3 min.", "BoltzTraP2, band interpolation and Boltzmann transport, 6 runs (18 atoms): from 3 s (7 bands, 35 irreducible k-points) to 88 s (8 bands, 2,736 irreducible k-points) on 4 vCPUs (AMD EPYC), summing to 1.9 min.", "Together these used 2.4 vCPU-hours."]}}